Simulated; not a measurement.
{"formula": "YOF", "space_group": "R-3m", "property": "Seebeck coefficient against doping and temperature", "of": {"carriers": "electrons"}, "method": {"name": "Boltzmann equation at a constant relaxation time, on HSE06's bands with spin–orbit coupling, as our own script fitted them to its levels and r²SCAN's", "program": "The DFT code and BoltzTraP2 26.3.1", "known_error": "In our only tests with gaps over 1 eV in r²SCAN, on three oxides and TiCoSb, whose gaps reach 2.2 eV, it fell short of all 14 measured coefficients, typically by a third."}, "notes": ["BoltzTraP2 interpolated the bands from 113 k-points that symmetry leaves distinct, and misses further points near the edges by about 1 meV.", "Each mass is that of one parabolic band with as many electrons and the same conductivity or Seebeck coefficient.", "While one sign of carrier conducts, the coefficient depends on how the relaxation time changes with energy, and not on its length. The second set of values has scattering in proportion to the density of states, which in doped crystals missed measurements by more, nearly always falling short, and sometimes had the wrong sign.", "The highest power factor is sought among the dopings of 10¹⁷ to 10²¹ per cm³ that give the coefficient the carriers' own sign, and leave the Fermi level within 0.5 eV of the gap.", "Doping only moves the Fermi level in the static crystal's bands, which is crude at 10²¹ per cm³. Phonon drag and polarons are left out, and whether the crystal can be so doped or so heated isn't calculated.", "The remaining notes are on the crystal's structure and ground state.", "The gap in r²SCAN is typically 20 to 30% too narrow, by our tests."], "caution": "Some of these results are doubtful; see the notes after them.", "values": {"net_doping_per_cm3": [1e+18, 1e+19, 1e+20, 1e+21], "seebeck_coefficient_microvolt_per_K": {"300 K": [-661, -462, -264, -78], "600 K": [-720, -522, -323, -128], "900 K": [-754, -555, -357, -160]}, "seebeck_coefficient_with_scattering_by_density_of_states_microvolt_per_K": {"300 K": [-655, -456, -259, -73], "600 K": [-712, -513, -315, -118], "900 K": [-741, -543, -344, -145]}, "seebeck_coefficient_by_axis_microvolt_per_K": {"a": {"300 K": [-661, -462, -264, -78], "600 K": [-720, -522, -323, -128], "900 K": [-753, -555, -357, -159]}, "c": {"300 K": [-676, -478, -281, -102], "600 K": [-760, -562, -364, -177], "900 K": [-827, -629, -432, -243]}}, "conductivity_over_relaxation_time_1e18_per_ohm_m_s": {"300 K": [0.021, 0.21, 2.1, 20], "600 K": [0.021, 0.2, 2.0, 20], "900 K": [0.019, 0.19, 1.9, 19]}, "conductivity_over_relaxation_time_by_axis_1e18_per_ohm_m_s": {"a": {"300 K": [0.032, 0.32, 3.2, 31], "600 K": [0.031, 0.31, 3.1, 29], "900 K": [0.029, 0.29, 2.9, 28]}, "c": {"300 K": [0.00015, 0.0015, 0.015, 0.17], "600 K": [0.00018, 0.0018, 0.018, 0.2], "900 K": [0.00022, 0.0022, 0.022, 0.25]}}, "fermi_level_above_the_conduction_band_bottom_eV": {"300 K": [-0.15, -0.09, -0.02, 0.08], "600 K": [-0.33, -0.21, -0.09, 0.07], "900 K": [-0.53, -0.35, -0.17, 0.05]}, "conductivity_mass_in_electron_masses": {"300 K": [1.3, 1.3, 1.3, 1.4], "600 K": [1.4, 1.4, 1.4, 1.4], "900 K": [1.4, 1.5, 1.5, 1.5]}, "seebeck_mass_in_electron_masses": {"300 K": [3.7, 3.6, 3.5, 2.7], "600 K": [2.9, 2.9, 2.8, 2.5], "900 K": [2.5, 2.5, 2.5, 2.2]}, "highest_power_factor_over_relaxation_time_1e10_W_per_m_K2_s": {"300 K": 19, "600 K": 35, "900 K": 48}, "doping_at_that_power_factor_per_cm3": {"300 K": 3e+20, "600 K": 6e+20, "900 K": 8e+20}, "seebeck_coefficient_at_that_power_factor_microvolt_per_K": {"300 K": -170, "600 K": -172, "900 K": -176}, "gap_of_these_bands_eV": 6.64}, "structure": {"cell": {"a": 3.797, "c": 18.904}, "sites": [["Y", "6c", 0, 0, 0.2415], ["O", "6c", 0, 0, 0.1213], ["F", "6c", 0, 0, 0.3695]], "relaxed_in": "r²SCAN", "starting_structure": "a measured one from the Crystallography Open Database"}, "ground_state": {"method": "r²SCAN", "program": "dft", "energy_above_hull_meV_per_atom": 0, "magnetic_order": "none"}, "notes_on_the_results": {"notes": ["The bands are r²SCAN's, corrected by a fit to HSE06's own levels at 58 k-points. Near the edges the fit misses a point that is left out of it by about 1 meV, on average.", "The bands have a gap of 6.64 eV, against a gap of 5.50 eV in r²SCAN with spin–orbit coupling.", "Within 0.3 eV of their bottom, the conduction bands have minima at a point near k = (0.33, 0.34, 0.13) (2 valleys). Here k is in the reciprocal axes of the conventional cell. Valleys with a barrier of under 15 meV between them count as one.", "The values without an axis are for grains of all orientations side by side. It can conduct under 5% as well along c as it does at best, so the coefficient there is of little use."]}, "run_times": {"this_property": ["r²SCAN+SOC single point with band energies, 2 runs (6 atoms, 108 k-points): 19 s (bands at 10 k-points) and 37 s (bands at 58 k-points) on 4 vCPUs (Intel Xeon).", "r²SCAN+SOC single point with band energies (6 atoms, 108 k-points, bands at 79 k-points): 15 s on 16 vCPUs (AMD EPYC).", "Gaussian-process model of a hybrid's correction to the bands, 3 runs: 2 s each on 4 vCPUs (AMD EPYC), summing to 6 s.", "HSE06+SOC single point with band energies, 2 runs (6 atoms, 64 k-points, light settings): 1.7 min (bands at 20 k-points) and 2.2 min (bands at 28 k-points) on 16 vCPUs (AMD EPYC).", "BoltzTraP2, band interpolation and Boltzmann transport (6 atoms, 4 bands, 113 irreducible k-points): 6 s on 4 vCPUs (AMD EPYC).", "BoltzTraP2, band interpolation and search for valleys (6 atoms, 4 bands, 113 irreducible k-points): 3 s on 4 vCPUs (AMD EPYC).", "Together these used 72 vCPU-minutes."]}}